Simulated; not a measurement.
{"material": "amorphous Hf₅₆Al₂₄Y₂₀ oxynitride with 17% N", "family": "amorphous high-κ oxides", "design": {"base": "Hf", "second": "Al", "second_percent": 24, "third": "Y", "third_percent": 20, "fourth": null, "fourth_percent": 0, "nitrogen": 17}, "nominal_atomic_percent": {"Al": 9.09, "Hf": 21.21, "N": 10.56, "O": 51.57, "Y": 7.57}, "method": "The learned potential PET-MAD-S 1.6 cooled 6 melts of about 100 atoms (starting temperature 4400 to 4500 K) at 97 to 99 K/ps, with its pressure corrected to DFT's, to 45% of their starting temperature, and then to 300 K in a few ps. r²SCAN+rVV10 then relaxed each glass's atoms and volume at 0 K. Springs kept the hot anions from pairing. So fast a quench leaves more disorder than a real glass has, and the composition may really crystallise or unmix. VASP then calculated the cells in r²SCAN+rVV10 at one k-point, without spin. A learned potential proposes how the ions follow a strain or a field, and directions in which it slides are pinned. That can leave one cell's modulus a fifth too high. The moduli are Voigt's averages, an upper bound. Neighbours are counted within 1.32 times the cation's usual distance to its three nearest anions, and their means are over the cations. The mean bond length averages each kind of bond's median. The formation energy is from the elements' crystals and molecules, with no correction. The electrons' responses are plain r²SCAN's. The spectrum is of independent electrons on a finer mesh, with the empty bands raised by HSE06's shift. Tauc's line is fitted where α is 30,000 to 200,000 per cm, and no gap is given where it ends well below the cells' lowest transitions. The index is at 633 nm, from ε∞ in a finite field, with that spectrum's dispersion.", "check_against_measurements": {"summary": "Against measurements on dense films and bulk glasses of oxides and oxynitrides, this method's mean error, and its root-mean-square error in a change, were: density 1% low and 5% (45 cases); Young's modulus 18% low and 21% (29 cases); index 1% high and 3% (34 cases); dielectric constant κ 3% low and 37% (76 cases); Tauc gap 13% low and 23% (31 cases, and 1 with no value). Over amorphous materials of all sorts, they were 1% high and 2% for 50 bond lengths, and 1% high and 13% for 53 coordination numbers. No formation energy or thermal conductivity was compared.", "properties": {"density": {"bar": "met", "least_change_taken_as_resolved": "12%"}, "Young's modulus": {"bar": "missed, with an error in a change of 21% (23% among films), against a bar of 11% and 64% for predicting no change", "least_change_taken_as_resolved": "26%"}, "refractive index": {"bar": "missed, with an error in a change of 4.1% among films, against a bar of 3.5% and 19% for predicting no change", "least_change_taken_as_resolved": "7%"}, "dielectric constant κ": {"bar": "missed, with an error in a change of 37% (45% among films), against a bar of 15% and 90% for predicting no change", "least_change_taken_as_resolved": "57%"}, "Tauc gap": {"bar": "missed, with an error in a change of 23%, against a bar of 9% and 39% for predicting no change", "least_change_taken_as_resolved": "26%"}, "mean bond length": {"bar": "missed, with an error in a change of 2.7% among films, against a bar of 2% and 22% for predicting no change", "least_change_taken_as_resolved": "4%"}, "mean coordination number": {"bar": "missed, with an error in a change of 13% (15% among films), against a bar of 10% and 69% for predicting no change", "least_change_taken_as_resolved": "17%"}}}, "density_g_per_cm3": {"mean": 7.475, "standard_error": 0.081, "cells": 6}, "youngs_modulus_gpa": {"mean": 143.929, "standard_error": 7.396, "cells": 5}, "refractive_index": {"mean": 2.099, "standard_error": 0.007, "cells": 4}, "static_dielectric_constant": {"mean": 18.164, "standard_error": 0.543, "cells": 4}, "tauc_gap_ev": {"mean": 4.192, "standard_error": 0.092, "cells": 4}, "mean_coordination": {"mean": 5.726, "standard_error": 0.038, "cells": 6}, "mean_bond_length_angstrom": {"mean": 2.104, "standard_error": 0.001, "cells": 6}, "formation_energy_ev_per_atom": {"mean": -3.271, "standard_error": 0.013, "cells": 6}, "neighbours": {"Al": {"N": {"number": 1.019, "median_distance_angstrom": 1.875}, "O": {"number": 3.407, "median_distance_angstrom": 1.805}}, "Hf": {"N": {"number": 1.315, "median_distance_angstrom": 2.138}, "O": {"number": 4.661, "median_distance_angstrom": 2.101}}, "N": {"Al": {"number": 0.873, "median_distance_angstrom": 1.875}, "Hf": {"number": 2.651, "median_distance_angstrom": 2.138}, "Y": {"number": 0.524, "median_distance_angstrom": 2.394}}, "O": {"Al": {"number": 0.597, "median_distance_angstrom": 1.805}, "Hf": {"number": 1.922, "median_distance_angstrom": 2.101}, "Y": {"number": 0.854, "median_distance_angstrom": 2.311}}, "Y": {"N": {"number": 0.733, "median_distance_angstrom": 2.394}, "O": {"number": 5.844, "median_distance_angstrom": 2.311}}}, "spectrum": {"note": "Near and below the gap it includes the defect states that so fast a quench leaves.", "photon_energy_ev": [3.2, 3.7, 4.2, 4.7, 5.2, 5.7, 6.2, 6.7, 7.2], "epsilon_2": [0.0, 0.0, 0.026, 0.246, 0.867, 1.589, 2.567, 3.376, 4.085]}, "notes_on_the_results": {"remarks": ["Cell 5 gave no elastic constants. They came out unstable, which this method's noise can cause.", "HSE06's highest filled and lowest empty levels at Γ, which may be a defect's, lie 4.33, 4.40, 4.14, 4.20 eV apart in the cells. It puts the six levels on each side of the gap 0.91 eV further apart, on average, than r²SCAN does.", "Tauc's line is fitted to the cells' mean r²SCAN spectrum of independent electrons, raised by that much, where α is 30,000 to 200,000 cm⁻¹. α first reaches 10,000 cm⁻¹ at 4.40 eV and 100,000 cm⁻¹ at 5.30 eV.", "The cells' own indices are 2.080, 2.110, 2.110, 2.095, and those cells' mean density is 7.484 g/cm³."]}, "run_times": ["melt and quench on the learned potential PET-MAD-S 1.6 (with VASP's single points, to correct its pressure), 6 runs (98 to 103 atoms): 7,639 to 8,780 s each on 4 vCPUs (AMD EPYC).", "r²SCAN+rVV10 relaxation in VASP, 6 runs (98 to 103 atoms): 434 to 631 s each on 16 vCPUs (AMD EPYC).", "r²SCAN response to a field in VASP, 4 runs (98 to 103 atoms): 1,036 to 1,885 s each on 16 vCPUs (AMD EPYC, Intel Xeon).", "r²SCAN+rVV10 force constants in VASP, 4 runs (98 to 103 atoms): 532 to 926 s each on 16 vCPUs (AMD EPYC, Intel Xeon).", "r²SCAN+rVV10 elastic constants in VASP, 5 runs (98 to 103 atoms): 861 to 1,906 s each on 16 vCPUs (AMD EPYC).", "HSE06 levels in VASP, 4 runs (98 to 103 atoms): 138 to 345 s each on 16 vCPUs (AMD EPYC).", "r²SCAN optical spectrum in VASP, 4 runs (98 to 103 atoms): 654 to 877 s each on 16 vCPUs (AMD EPYC).", "r²SCAN+rVV10 elastic constants in VASP, with no result: 1,307 s on 16 vCPUs (AMD EPYC)."]}